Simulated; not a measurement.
{"formula": "Na3Fe3(PO4)4", "space_group": "C2/c", "property": "relaxed structure and formation energy", "method": {"name": "r²SCAN+U (U = 2.5 eV on Fe)", "program": "dft", "known_error": "On oxides and halides with a U in our tests, it missed measured formation enthalpies by 0.03 eV per atom and volumes by 1% on average. Its competing phases and elements may have used any of our builds. Put on one zero, their energies agreed within 0.13 meV per atom in nine of ten, but about one magnetic run in fifty ended in another state."}, "notes": ["A learned potential took the relaxation's first steps, and DFT finished it. No distortion of lower symmetry was looked for, except any that an order of spins or orbitals brings, so the crystal may be unstable against one.", "The hull is built from a list of measured and predicted phases of these elements, in the same method. Most of those were relaxed by a learned potential and then loosely by DFT, which in a few left the potential's cell as it was.", "The energies of the metals with a U, and of O₂, F₂ and Cl₂, each have a shift that is fitted to measured formation enthalpies.", "A label such as Na1 counts that element's sites, in the structure's order.", "The formation energy is relative to bcc Na, Fe's fitted energy, black P (measured enthalpies usually start from red P or else from white P, which lies higher) and O₂'s fitted energy.", "Our list of phases has no other structure of this formula, so none was compared.", "A non-collinear magnetic order, of which none was calculated, may be lower.", "Its gap is called direct or indirect in the zone of the magnetic cell, which is twice as large as the crystal's primitive cell and folds its bands.", "In our tests on oxides, the gap in r²SCAN with a U missed measured ones by 0.5 eV on average, and was about as often too wide as too narrow.", "r²SCAN+U can choose the wrong magnetic order, or give one to a crystal that really has none."], "values": {"formation_energy_eV_per_atom": -2.326, "energy_above_hull_meV_per_atom": 0, "band_gap_eV": 2.67, "gap_is_direct": true, "least_direct_gap_eV": 2.67, "density_g_per_cm3": 3.08, "volume_Å3_per_atom": 12.79, "magnetic_order": "antiferromagnetic", "kind_of_order_is_decided_in_this_method": true, "net_moment_μB_per_formula_unit": 0.0, "dimensions_of_bonding": 3, "is_polar": false, "nearest_neighbours_Å": {"P–O": 1.5, "Fe–O": 1.94, "Na–O": 2.31}, "neighbours": {"Na1": "6 O (2 at 2.44, 2 at 2.48 and 2 at 2.49 Å)", "Na2": "7 O (5 at 2.31 to 2.59 and 2 at 2.96 to 3.05 Å)", "Fe1 and Fe2": "6 O at 1.94 to 2.15 Å [FeO₆ octahedron, uneven bonds, angles 68 to 103°]", "P1 and P2": "4 O at 1.50 to 1.58 Å", "O1": "1 P at 1.50 Å and 3 Na (1 at 2.31, 1 at 2.48 and 1 at 2.49 Å)", "O2, O4 and O6": "1 P at 1.52 to 1.55 Å, 1 Fe at 1.95 to 2.01 Å (P–O–Fe 127 to 139°) and 1 Na at 2.44 to 2.59 Å", "O3": "1 P at 1.56 Å, 1 Fe at 1.94 Å (P–O–Fe 130°) and 2 Na at 2.43 and 2.49 Å", "O5": "1 P at 1.52 Å, 1 Fe at 2.04 Å (P–O–Fe 140°) and 1 Na at 2.96 Å", "O7 and O8": "1 P at 1.57 to 1.58 Å and 2 Fe at 2.00 to 2.15 Å"}, "shortest_distances_of_other_pairs_Å": {"Na–P": 3.03, "Na–Fe": 3.2, "Fe–Fe": 3.56, "Na–Na": 3.73}, "lowest_mixture_of_other_formulas": [{"formula": "Na3Fe2(PO4)3", "space_group": "C2/c", "share_of_atoms": 0.513, "formation_energy_eV_per_atom": -2.35, "structure_is_from": "the Materials Project"}, {"formula": "NaFeP2O7", "space_group": "P2_1/c", "share_of_atoms": 0.423, "formation_energy_eV_per_atom": -2.374, "structure_is_from": "the Materials Project"}, {"formula": "Fe2O3", "space_group": "R-3c", "share_of_atoms": 0.064, "formation_energy_eV_per_atom": -1.703, "structure_is_from": "the Materials Project"}], "energy_above_that_mixture_meV_per_atom": -7}, "measured": ["Measured at an unlisted temperature: a = 19.601 Å, b = 6.387 Å, c = 10.575 Å and β = 91.81° (Lajmi et al., Materials Research Bulletin 37, 2407, 2002; COD 1531662). The relaxed volume is 0.5% larger. In the measured cell, the relaxed fractional coordinates put every atom within 0.11 Å of its measured place.", "Measured: volume 12.72 Å³/atom (diffraction)."], "structure": {"cell": {"a": 19.561, "b": 6.408, "c": 10.613, "beta": 91.73}, "sites": [["Na", "4e", 0, 0.6276, 0.25], ["Na", "8f", 0.0829, 0.1375, 0.471], ["Fe", "4c", 0.25, 0.25, 0], ["Fe", "8f", 0.156, 0.4754, 0.2479], ["P", "8f", 0.0867, 0.3399, 0.9905], ["P", "8f", 0.2019, 0.0214, 0.7425], ["O", "8f", 0.0249, 0.2088, 0.9581], ["O", "8f", 0.0832, 0.4549, 0.1187], ["O", "8f", 0.0948, 0.4881, 0.3878], ["O", "8f", 0.1513, 0.2008, 0.9934], ["O", "8f", 0.1577, 0.2116, 0.7136], ["O", "8f", 0.1574, 0.1644, 0.2744], ["O", "8f", 0.2436, 0.4433, 0.1467], ["O", "8f", 0.2463, 0.4805, 0.8647]], "relaxed_in": "r²SCAN+U (U = 2.5 eV on Fe)", "before_relaxation": {"source": "a measured one from the Crystallography Open Database", "space_group": "C2/c", "cell": {"a": 19.601, "b": 6.387, "c": 10.575, "beta": 91.81}, "sites": [["Na", "4e", 0, 0.6295, 0.25], ["Na", "8f", 0.0834, 0.1417, 0.475], ["Fe", "4c", 0.25, 0.25, 0], ["Fe", "8f", 0.1567, 0.4785, 0.2472], ["P", "8f", 0.0878, 0.3404, 0.9903], ["P", "8f", 0.202, 0.0181, 0.7431], ["O", "8f", 0.0262, 0.2092, 0.9614], ["O", "8f", 0.0856, 0.4618, 0.1166], ["O", "8f", 0.0953, 0.4918, 0.3851], ["O", "8f", 0.1523, 0.2013, 0.9936], ["O", "8f", 0.1523, 0.2086, 0.7137], ["O", "8f", 0.158, 0.1683, 0.2738], ["O", "8f", 0.2439, 0.4462, 0.1457], ["O", "8f", 0.2459, 0.4778, 0.8638]]}}, "notes_on_the_results": {"notes": ["Through its 6 O, Na1 shares edges with 2 Na, 2 Fe and 2 P, and corners with 4 Na (Na–O–Na 118 to 120°) and 2 P. Through its 7 O, Na2 shares edges with 2 Na, 2 Fe and 2 P, and corners with 2 Na, 1 Fe and 3 P. Through its 6 O, Fe1 shares corners with 2 Na, 4 Fe (Fe–O–Fe 121 to 123°) and 6 P. Through its 6 O, Fe2 shares edges with 3 Na and 1 P, and corners with 2 Fe (Fe–O–Fe 121 to 123°) and 4 P. Through its 4 O, P1 shares edges with 3 Na, and corners with 2 Na and 3 Fe. Through its 4 O, P2 shares an edge with 1 Fe, and corners with 2 Na and 4 Fe.", "The relaxed crystal is itself among the listed phases, one from the Materials Project, and the Materials Project or the COD lists a sample in its space group.", "Occupations of the d shells' natural orbitals, out of 1 for each spin, with U = 2.5 eV on Fe: Fe1, majority 1.00 × 3, 0.99 × 2 and minority 0.25, 0.22, 0.10, 0.08, 0.06; Fe2, majority 1.00 × 3, 0.99 × 2 and minority 0.24, 0.22, 0.11, 0.09, 0.07."]}, "run_times": {"relaxation_and_ground_state": ["The learned potential PET-OMat, first guess at the structure, which DFT may not use (52 atoms): 13 s on 4 vCPUs (AMD EPYC).", "r²SCAN+U single point, 30 runs: from 11 s (52 atoms, 16 k-points, light settings) to 4.5 min (104 atoms, 36 k-points, spin-polarised) on 16 vCPUs (AMD EPYC), summing to 16 min.", "r²SCAN+U relaxation, 3 runs (spin-polarised, 6 steps): from 30 s (52 atoms, 16 k-points) to 2.7 min (104 atoms, 12 k-points) on 16 vCPUs (AMD EPYC), summing to 3.8 min.", "r²SCAN+U single point with band energies, 2 runs (104 atoms, 36 k-points, spin-polarised): 7.8 min (bands at 53 k-points) and 8.9 min (bands at 67 k-points) on 16 vCPUs (AMD EPYC).", "Together these used 9.8 vCPU-hours."]}}